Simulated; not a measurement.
{"formula": "La5Y3S8", "space_group": "R-3m", "property": "optical response and colour of a metal", "method": {"name": "r²SCAN", "program": "dft", "known_error": "In our tests on 21 metals, its reflectance near 633 nm missed the measured one by 4 percentage points in the median, but by 19 to 28 in copper, TiN and AuAl₂, and in an earlier test by 38 in VN."}, "notes": ["The spectrum is that of independent particles, without local fields or spin–orbit coupling. The free electrons' damping isn't calculated, but taken as 0.1 eV. The transitions between bands are smeared by 0.1 eV, and their lifetimes, which would smooth peaks and dips, are left out.", "A reflectance is a flat surface's at normal incidence, and the colour is that of its mirror reflection in daylight. They and ε are means over polarisations. The film is free-standing and has that mean ε, and the sunlight is AM1.5G. The sphere is far smaller than the wavelength, and a value for a range is a mean over photon energy.", "r²SCAN misplaces the f levels of La, so the transitions from or to them are unreliable.", "The lowest plasmon is taken as the first energy at which ε₁ rises through zero with an ε₂ under 2, or under 5 if that zero is sharp. The strongest peak of energy loss can lie far higher. Over 8 eV ε₁ often grazes zero, so the plasmon can be many eV wide, and another zero could have counted. Its energy hasn't been tested against measurement."], "structure": {"cell": {"a": 8.108, "c": 20.089}, "sites": [["La", "3a", 0, 0, 0], ["La", "3b", 0, 0, 0.5], ["La", "9d", 0.5, 0, 0.5], ["Y", "9e", 0.5, 0, 0], ["S", "6c", 0, 0, 0.2571], ["S", "18h", 0.1616, 0.8384, 0.5884]], "relaxed_in": "r²SCAN", "starting_structure": "a calculated one from the Alexandria database"}, "values": {"unscreened_plasma_energy_of_free_electrons_eV": 5.24, "polarisation_of_plasmon_and_onset": "none, as they are those of the mean ε", "lowest_plasmon_eV": 12.09, "interband_onset_eV": null, "reflectance_percent": {"450 nm": 27, "550 nm": 40, "633 nm": 68, "650 nm": 71}, "permittivity_at_633_nm": {"ε1": -4.1, "ε2": 2.3}, "interband_ε2": {"0.5 eV": 22, "0.75 eV": 7.1, "1 eV": 3.5, "1.25 eV": 2.2, "1.5 eV": 1.8, "2 eV": 2.0, "3 eV": 1.7, "5 eV": 3.9}, "plasmonic_quality_−ε1/ε2_at_633_nm": 1.8, "colour_CIELAB": {"L*": 73, "a*": 14, "b*": 24, "C*": 28}, "sunlight_absorbed_by_an_opaque_piece_percent": 32, "daylight_through_a_10_nm_film_percent": 74, "width_of_hyperbolic_range_eV": 0.0, "absorption_of_a_small_sphere_in_water_um2_per_um3": {"400 to 700 nm": 55, "700 to 1350 nm": 6.6}, "mean_interband_ε2_from_800_to_2500_nm": 5.5}, "ground_state": {"method": "r²SCAN", "program": "dft", "energy_above_hull_meV_per_atom": 9, "magnetic_order": "none"}, "notes_on_the_results": {"notes": ["The free electrons' plasma energy is 5.24 eV (5.2 across c and 5.3 along c). The mean ε₁ first rises through zero at 2.92 eV, but with an ε₂ of 2.0 that is too damped to count as a plasmon. With such a loss a zero counts only if its width is under a fifth of its energy, and this one's width is 1.31 eV. The lowest zero that is sharp, or has little loss, is the plasmon at 12.09 eV. By axis, the lowest plasmons are: 2.95 eV across c and none under 8 eV (a zero at 2.85 eV is too damped) along c.", "Up to 8 eV, the mean ε₂ of the transitions between bands has local peaks of 2.8 at 2.5 eV and 8.4 at 6.5 eV. It is already over 1 at 0.3 eV, the lowest energy that is looked at, so no onset is given. But it falls under 1 higher up. Counting only energies below 5 eV, it stays there longest from 3.44 eV, and that stretch ends at 3.95 eV. A clear window, in which it stays under 1 just above the plasmon, is looked for only where the plasmon lies under 5 eV.", "At 633 nm, depending on the polarisation, it reflects 66% across c and 72% along c, a contrast of 6 points.", "Between 0.5 and 5 eV, a small sphere of it in water absorbs with its most prominent peak at 2.02 eV, where its cross-section for each volume is 95 μm² per μm³ and ε is −3.5 + 1.9i. The sphere's plasmon needs ε₁ near −3.5 and a small ε₂.", "From 2.85 eV to 2.95 eV, ε₁ is negative for one polarisation and positive for another. But to count as hyperbolic it has to be larger in size than ε₂ in both, and no such range is 0.05 eV wide. Within that stretch it comes nearest at 2.91 eV, where ε is −0.14 + 2.1i across c and 0.16 + 2.0i along c."]}, "run_times": {"this_property": ["r²SCAN single point with independent-particle optics (16 atoms, 196 k-points, 251 bands, k·p interpolation between the k-points): 5.3 min on 4 vCPUs (AMD EPYC)."]}}